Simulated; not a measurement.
{"formula": "Mn3O2F4", "space_group": "P-1", "property": "magnetic ordering temperature, exchange couplings and magnons", "method": {"name": "r²SCAN+U (U = 1.7 eV on Mn) fit to collinear orders' energies, with a classical Monte Carlo", "program": "The DFT code and UppASD 6.0.2", "known_error": "On oxides and fluorides with a U it was mostly too low, and came within a quarter of the measured ordering temperature for 7 of 9 in our first test but only 1 of 11 in a second, where it gave 0.1 to 2 times the measured one, and it was far too high for a ferromagnetic iodide."}, "notes": ["These values belong to the calculated collinear order, which may well not be the real one, and another order would have others.", "The couplings are from the energies of collinear orders, with the relaxed crystal held. 127 runs were made, in cells of up to 36 atoms. The k-meshes have 45 to 90 points.", "The Curie–Weiss temperature is much rougher than an ordering temperature, and can have the wrong sign where couplings compete.", "A coupling's neighbours are the number of such pairs that an atom of its first site has, on average.", "With a U the couplings and magnons may still be too strong. Classical spins order too low, which can hide that in the temperature.", "An element's sites are numbered as they come in the structure.", "The remaining notes are on the crystal's structure and ground state.", "In our tests on five chlorides and bromides, the gap in r²SCAN with a U was up to 1.5 eV too narrow. We have tested no fluoride, whose gap may be several eV too narrow.", "r²SCAN+U can choose the wrong magnetic order, or give one to a crystal that really has none."], "caution": "The crystal's structure or ground state is in some doubt; see the notes after the results.", "structure": {"cell": {"a": 4.687, "b": 5.695, "c": 7.869, "alpha": 87.23, "beta": 87.94, "gamma": 89.42}, "sites": [["Mn", "1a", 0, 0, 0], ["Mn", "1e", 0.5, 0.5, 0], ["Mn", "2i", 0.0303, 0.6668, 0.3184], ["Mn", "2i", 0.4515, 0.1663, 0.3243], ["O", "2i", 0.1814, 0.9443, 0.2126], ["O", "2i", 0.2945, 0.4665, 0.2127], ["F", "2i", 0.1913, 0.6148, 0.575], ["F", "2i", 0.2372, 0.2908, 0.9029], ["F", "2i", 0.2742, 0.7915, 0.8947], ["F", "2i", 0.2871, 0.1325, 0.5751]], "relaxed_in": "r²SCAN+U (U = 1.7 eV on Mn)", "starting_structure": "a calculated one from the Materials Project"}, "values": {"curie_temperature_K": 149, "mean_field_temperature_K": 335, "curie_weiss_temperature_K": 322, "model_keeps_the_order": true, "magnon_bandwidth_meV": 78, "spin_wave_stiffness_meV_Å2": 21, "exchange_stiffness_pJ_per_m": 1.0, "mean_spins_with_what_they_induce_μB": {"Mn1": 4.0, "Mn2": 4.0, "Mn3": 4.0, "Mn4": 5.0}, "chief_couplings": [{"pair": "Mn1–Mn3", "distance_Å": 3.08, "neighbours": 2, "J_meV": 30.3}, {"pair": "Mn1–Mn3", "distance_Å": 4.66, "neighbours": 2, "J_meV": -1.9}, {"pair": "Mn2–Mn4", "distance_Å": 3.11, "neighbours": 2, "J_meV": 14.7}, {"pair": "Mn2–Mn4", "distance_Å": 4.67, "neighbours": 2, "J_meV": -1.3}, {"pair": "Mn2–Mn4", "distance_Å": 5.49, "neighbours": 2, "J_meV": 0.6}, {"pair": "Mn2–Mn4", "distance_Å": 5.75, "neighbours": 2, "J_meV": 0.38}, {"pair": "Mn2–Mn4", "distance_Å": 6.55, "neighbours": 2, "J_meV": 0.6}, {"pair": "Mn3–Mn3", "distance_Å": 3.36, "neighbours": 1, "J_meV": 0.8}, {"pair": "Mn3–Mn3", "distance_Å": 4.69, "neighbours": 2, "J_meV": -1.4}, {"pair": "Mn3–Mn3", "distance_Å": 5.69, "neighbours": 2, "J_meV": -3.2}, {"pair": "Mn3–Mn3", "distance_Å": 6.15, "neighbours": 1, "J_meV": -1.4}, {"pair": "Mn2–Mn3", "distance_Å": 3.44, "neighbours": 2, "J_meV": 19.7}, {"pair": "Mn2–Mn3", "distance_Å": 5.68, "neighbours": 2, "J_meV": -1.0}, {"pair": "Mn3–Mn4", "distance_Å": 3.45, "neighbours": 1, "J_meV": 27.7}, {"pair": "Mn3–Mn4", "distance_Å": 3.48, "neighbours": 1, "J_meV": 25.7}, {"pair": "Mn3–Mn4", "distance_Å": 3.7, "neighbours": 1, "J_meV": 1.8}, {"pair": "Mn3–Mn4", "distance_Å": 3.91, "neighbours": 1, "J_meV": 2.8}, {"pair": "Mn3–Mn4", "distance_Å": 3.95, "neighbours": 1, "J_meV": 3.1}, {"pair": "Mn3–Mn4", "distance_Å": 3.95, "neighbours": 1, "J_meV": -1.1}, {"pair": "Mn3–Mn4", "distance_Å": 5.65, "neighbours": 1, "J_meV": -0.7}, {"pair": "Mn1–Mn4", "distance_Å": 3.54, "neighbours": 2, "J_meV": 17.0}, {"pair": "Mn1–Mn4", "distance_Å": 3.71, "neighbours": 2, "J_meV": 2.9}, {"pair": "Mn1–Mn4", "distance_Å": 5.71, "neighbours": 2, "J_meV": -0.9}, {"pair": "Mn1–Mn2", "distance_Å": 3.67, "neighbours": 2, "J_meV": -0.8}, {"pair": "Mn1–Mn2", "distance_Å": 3.71, "neighbours": 2, "J_meV": -1.3}, {"pair": "Mn2–Mn2", "distance_Å": 4.69, "neighbours": 2, "J_meV": 1.1}, {"pair": "Mn4–Mn4", "distance_Å": 4.69, "neighbours": 2, "J_meV": -1.1}, {"pair": "Mn4–Mn4", "distance_Å": 5.69, "neighbours": 2, "J_meV": -2.2}, {"pair": "Mn4–Mn4", "distance_Å": 6.31, "neighbours": 1, "J_meV": -1.3}, {"pair": "Mn4–Mn4", "distance_Å": 7.08, "neighbours": 1, "J_meV": -1.4}, {"pair": "Mn4–Mn4", "distance_Å": 7.34, "neighbours": 2, "J_meV": -1.1}]}, "ground_state": {"method": "r²SCAN+U", "program": "dft", "energy_above_hull_meV_per_atom": 46, "magnetic_order": "ferromagnetic", "kind_of_order_is_decided_in_this_method": false}, "notes_on_the_results": {"notes": ["They are fitted to E = −Σ J e·e over pairs of unit vectors, so a positive J favours parallel spins. There are 66 couplings, out to 7.5 Å, which take in those of longer bonds. Of the couplings, 35 are too small to tell from none, and taken as none. The fit has no separate term for 19 bonds within that reach, the shortest at 5.75 Å, so their couplings are either missing or taken in by others. The fit misses the energies by 0.45 meV per spin, where those energies span 71 meV per spin.", "All of one atom's couplings add up to: Mn1 +90.7, Mn2 +65.3, Mn3 +96.6, Mn4 +81.7 meV.", "In the model this order is stable against every small turn, so no spiral, canting or other order lies lower.", "The magnons are from linear spin-wave theory without anisotropy. Their stiffness is the geometric mean of three principal values that run from 6.0 to 51 meV Å².", "With the same couplings, quantum spins that all had one S would have mean-field and Curie–Weiss temperatures (S + 1)/S times as large as these classical ones. But the model's moments differ in size, and if the real spins do too, no such factor holds.", "The remaining notes are on the crystal's structure and ground state.", "Another structure of this formula, one from the Materials Project in space group P4_2/mnm, lies 15 meV per atom below the crystal.", "The magnetic order is undecided, since the lowest states are too close to rank with confidence."]}, "run_times": {"this_property": ["r²SCAN+U single point, 127 runs (spin-polarised): from 14 s to 2.5 min (both of those: 36 atoms, 48 k-points) on 16 vCPUs, summing to 1.9 h.", "UppASD, classical Heisenberg Monte Carlo temperature scan with the model's ground state and spin waves (6 spins and 57 couplings per cell, supercells of some thousands of spins): 25 s on 16 vCPUs (AMD EPYC).", "Together these used 31 vCPU-hours."]}}